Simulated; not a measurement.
{"formula": "LiCe2HO3", "space_group": "Immm", "property": "magnetic ground state among collinear orders", "method": {"name": "r²SCAN", "program": "dft", "known_error": "On compounds of Ce, Yb and the actinides in our tests, it told rightly whether a magnet has a net moment or is an antiferromagnet in 29 of 41, and gave moments to 30 of 43 that have no magnetic order."}, "notes": ["The moments are spins alone, and a site's is that within a sphere whose radius is about 0.4 of its atom's shortest bond.", "r²SCAN leaves the 4f electron of trivalent Ce at the Fermi level, which can make an insulator a metal. A partly filled 4f shell has several states in r²SCAN, and a calculation can end in one that is up to 0.1 eV per atom above the lowest.", "Beside the open 4f shell of trivalent Ce, Eu or Yb, the gap in r²SCAN usually opens at the 4f levels, and was 4 to 8 times too narrow in our tests on five oxides.", "The moment on Ce is the spin alone, without the orbital moment, which opposes the spin and is usually larger."], "caution": "Some of these results are doubtful; see the notes after them.", "structure": {"cell": {"a": 3.505, "b": 3.734, "c": 12.737}, "sites": [["Li", "2a", 0, 0, 0], ["Ce", "4i", 0, 0, 0.363], ["O", "2d", 0.5, 0, 0.5], ["O", "4i", 0, 0, 0.1771], ["H", "2b", 0, 0.5, 0.5]], "relaxed_in": "r²SCAN", "starting_structure": "a calculated one from the Materials Project"}, "values": {"magnetic_order": "ferromagnetic", "kind_of_order_is_decided_in_this_method": false, "net_moment_μB_per_formula_unit": 2.0, "magnetisation_T": 0.28, "site_moments_μB": {"Ce": 0.91}, "list_of_orders_from_another_structure_or_filling": [{"order": "spins opposed in all of the Ce–Ce pairs at 3.47 Å, all at 3.51 Å, none at 4.94 Å and half at 5.11 Å", "energy_meV_per_magnetic_atom": -59}, {"order": "spins opposed in all of the Ce–Ce pairs at 3.47 Å, all at 3.51 Å, none at 4.94 Å and all at 5.11 Å", "energy_meV_per_magnetic_atom": -57}, {"order": "spins opposed in all of the Ce–Ce pairs at 3.47 Å, none at 3.51 Å, all at 4.94 Å and none at 5.11 Å", "energy_meV_per_magnetic_atom": -50}, {"order": "spins opposed in all of the Ce–Ce pairs at 3.47 Å, all at 3.51 Å, none at 4.94 Å and none at 5.11 Å", "energy_meV_per_magnetic_atom": -47}, {"order": "parallel spins", "energy_meV_per_magnetic_atom": 0}, {"order": "spins opposed in none of the Ce–Ce pairs at 3.47 Å, all at 3.51 Å, all at 4.94 Å and all at 5.11 Å", "energy_meV_per_magnetic_atom": 4.5}]}, "ground_state": {"method": "r²SCAN", "program": "dft", "energy_above_hull_meV_per_atom": 1}, "notes_on_the_results": {"notes": ["By their coarse meshes of k-points, the list's energies can be several meV off.", "The magnetic order is undecided, since the lowest states are too close to rank with confidence. One of them has opposed spins and no net moment, and the values are for another. The pairs that O bridges at over 140° are Ce–O–Ce at 4.95 Å (180°) and 5.12 Å (157°).", "This is the lowest state found from 12 collinear starts. The list's distances and energies, per Ce, are from rougher runs with fewer k-points, on the structure to which parallel spins first relaxed. With the two compared states relaxed and with the full k-points, the best other state (spins opposed in none of the pairs at 3.47 Å, all at 3.51 Å, all at 4.94 Å and none at 5.11 Å) lies 1.1 meV per Ce higher. The list leaves out further states, from +1.0 up.", "Parallel spins gain 84 meV per Ce by a distortion that changes the crystal's symmetry, to which an opposed order led, and the comparison allows for that. Much of that gain may come from another filling of the f orbitals, and not from the atoms' moves.", "A distortion to a lower symmetry shifts atoms by up to 0.06 Å, which is averaged out in the structure that is given. Before that averaging, Ce has 7 O at 2.37 to 2.66 Å.", "The list is from before parallel spins gained 84 meV per Ce, so its differences hold much of that gain, and aren't couplings of the spins."]}}